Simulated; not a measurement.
{"step": "Ga–H + H₂O → Ga–OH + H₂", "site": "a dangling bond on Ga, backed by three N", "place": "0.7 Å into the GaN from interface 1, the Ga face, (0001), of GaN under HfO₂", "stack": "HfO₂ on GaN(0001)", "series": ["a molecule that takes the H off one passivated site (at H165, a dangling bond on Ga, backed by three N) in a stack of HfO₂ on GaN(0001), by the molecule"], "model": "The clean cell has 263 atoms and is 11.5 × 11.5 Å in the plane. It repeats 13 Å of GaN and 10 Å of amorphous HfO₂, with no vacuum. The cell is a periodic stack of 13 Å of GaN(0001), at its own r²SCAN lattice in the plane, and 10 Å of amorphous HfO₂, of about 9.7 g/cm³. The channel's two faces have 14 Ga–O, 12 N–Hf, 3 N–H and 1 Ga–H bonds. The film has just enough oxygen to close every shell. The learned potentials NEP89 and PET-MAD melted the film and cooled it over about 110 ps, with restraints that kept the faces' chosen bonds, the layers and a small dipole, and kept it from crystallising. It was chosen from several such quenches for a clean gap and a weak field in the channel, in r²SCAN. r²SCAN made and undid 12 defects in it, to let it settle, and relaxed its atoms and its period. A real interface has many local structures, and this is only one model.", "method": "Plane-wave PAW DFT in our DFT code, with waves that fade out about a cutoff of 510 eV and end at 561, the one k-point (¼, ¼, ¼) and 0.01 eV of Gaussian smearing. A model of springs sketched routes for this step, with its possible partners and the sides from which they meet. A learned potential followed those, and proposed 4 routes. The meta-GGA r²SCAN took a single point at each one's top, and relaxed the ends of each, with all atoms free in a fixed lattice. It ran a climbing-image nudged elastic band of five inner images on 3 of them, and the one with about the lowest top is given, with a preference for the named bonds and for low ends. The screened hybrid HSE06 then relaxed that route's ends and band again. The values in the double range-separated hybrid HISS are single points on HSE06's structures. The values in r²SCAN+rVV10 and the GGA RPBE are single points on r²SCAN's structures. The periodic images of each stage's fitted dipole are removed by this study's own model of layered dielectrics. Every functional's start, top and end were solved with a search for lower electronic states. This is one step at one site of one model, and another mechanism can be lower. The energies have no vibrations, tunnelling or temperature.", "known_errors": "Against 10 measured activation energies of H₂'s reaction with dangling bonds and of the H's loss, with zero-point terms, HSE06 was 0.35 eV off on average (16% of their size). That missed our marks, but beat predicting no change between like cases. The others' mean misses were: HISS 0.36 eV (17%), r²SCAN 0.39 eV (18%). At the Si and Ge of a channel, its barriers counted from H₂ in the gas were on average 0.33 eV too low (21%), and its energies to free an H atom 0.48 eV too high (18%). Some of the measured barriers count from H₂ dissolved in the oxide, which could move that first error by 0.1 eV (6%) either way. Those are all in Si, SiGe, SiC or SiO₂, and no other material's, passivant's or step's energy was checked. In 162 cases drawn at random, a wider search from another seed found a top over 0.1 eV lower in r²SCAN for 11, by up to 1.05 eV (65% of its barrier). In 124 cases, VASP's r²SCAN barrier on the same structures differed by 0.01 eV on average (0.9%).", "notes": ["The two paths differ in whether Hf201–O210 changes, so some of the functionals' spread may come from that."], "conventions": "The reaction energy is the end's less the start's. Each is this route's own local minimum, with the reactants or the products side by side, and their lowest form can lie well under it. Atoms keep their numbers in the clean stack, but for added ones and the site's own H, which follow those, and z runs across the layers. Each near atom is given in one periodic image, so a bond may cross the cell's edge. An IAO charge is an atom's charge in our DFT code's intrinsic atomic orbitals.", "bonds_in_HSE06": {"broken": ["Ga150–H264", "Hf172–O265", "O265–H267"], "formed": ["Ga150–O265", "Hf172–H267", "Hf201–O265", "H264–H267"]}, "barrier_eV": {"HSE06": 1.35, "HISS": 1.47, "r²SCAN": 1.28, "r²SCAN+rVV10": 1.28, "RPBE": 1.13}, "reverse_barrier_eV": {"HSE06": 1.32, "HISS": 1.49, "r²SCAN": 1.27, "r²SCAN+rVV10": 1.26, "RPBE": 1.1}, "reaction_energy_eV": {"HSE06": 0.03, "HISS": -0.02, "r²SCAN": 0.0, "r²SCAN+rVV10": 0.02, "RPBE": 0.03}, "eV over the neutral passivated site alone and H₂O in the gas": {"start": {"HSE06": 0.05, "HISS": -0.09, "r²SCAN": -0.24, "r²SCAN+rVV10": -0.53, "RPBE": 0.71}, "top": {"HSE06": 1.4, "HISS": 1.38, "r²SCAN": 1.04, "r²SCAN+rVV10": 0.75, "RPBE": 1.84}, "end": {"HSE06": 0.08, "HISS": -0.11, "r²SCAN": -0.24, "r²SCAN+rVV10": -0.51, "RPBE": 0.74}}, "agreement_of_the_functionals": {"spread_of_the_barrier": "0.34 eV, or 25% of HSE06's barrier", "all_give_the_reaction_energy_one_sign": false}, "paths": {"HSE06": {"distance_along_it_angstrom": [0.0, 1.91, 2.47, 4.41, 6.63, 8.71, 10.72], "uncorrected_energy_eV": [0.0, 0.33, 0.31, 1.35, 0.71, 0.22, 0.03], "lengths_angstrom": {"Ga150–H264": [1.57, 1.55, 1.56, 2.16, 3.3, 3.06, 3.55], "Ga150–O265": [3.34, 3.37, 3.34, 2.73, 1.82, 1.89, 1.89], "Hf172–O265": [2.18, 2.23, 2.21, 2.09, 3.33, 4.11, 4.09], "Hf172–H267": [2.85, 2.85, 2.87, 3.64, 4.07, 3.27, 2.42], "Hf201–O265": [3.92, 3.55, 3.55, 3.97, 3.31, 2.3, 2.33], "H264–H267": [2.6, 1.65, 1.4, 0.78, 0.74, 0.74, 0.75], "O265–H267": [0.98, 0.97, 0.98, 1.71, 1.88, 2.43, 2.39]}}, "r²SCAN": {"distance_along_it_angstrom": [0.0, 2.43, 4.36, 6.17, 7.76, 9.85, 11.54], "uncorrected_energy_eV": [0.0, 0.33, 1.28, 0.76, 0.52, 0.15, 0.01], "lengths_angstrom": {"Ga150–H264": [1.57, 1.56, 2.09, 3.15, 3.38, 2.96, 3.54], "Ga150–O265": [3.32, 3.34, 2.74, 1.85, 1.86, 1.89, 1.89], "Hf172–O265": [2.17, 2.21, 2.08, 2.93, 3.82, 4.14, 4.09], "Hf172–H267": [2.84, 2.89, 3.62, 3.94, 4.17, 3.05, 2.4], "Hf201–O210": [2.68, 2.83, 2.64, 2.68, 2.98, 3.02, 2.99], "Hf201–O265": [3.93, 3.54, 3.97, 3.74, 2.6, 2.32, 2.35], "H264–H267": [2.59, 1.37, 0.78, 0.74, 0.73, 0.74, 0.74], "O265–H267": [0.98, 0.99, 1.68, 1.94, 1.91, 2.55, 2.4]}}}, "hydrogen's_vibrations_in_r²SCAN": {"moving_atoms_with_all_others_held": ["H264", "H267"], "harmonic_modes_per_cm": {"start": [601, 698, 1007, 1216, 1949, 3340], "top": [222, 331, 730, 831, 961, 3725], "end": [378, 453, 550, 617, 779, 4345]}, "note": "The top's unstable mode needs atoms that are held here, so it isn't among these, and the top's zero-point term keeps a mode too many.", "zero_point_energy_to_add_eV": {"barrier": {"H": -0.125, "D": -0.088}, "reverse_barrier": {"H": -0.02, "D": -0.014}, "reaction_energy": {"H": -0.105, "D": -0.074}}}, "rates": {"about": "Estimates as (kT/h) exp(−barrier/kT), with any zero-point term above, and with no entropy or tunnelling. They are for atoms that already lie as at that end, so the supply of a reactant isn't in them. A barrier under 0.15 eV has none, nor has a path with no top between its ends, or an end that is held or that lies over a dip. The isotope ratio is from the harmonic partition functions of the modes above. An error of 0.1 eV is a factor of 18 at 125 °C, and of 6 at 400 °C.", "forward at 125 °C": {"log10_per_second": {"HSE06": -2.6, "HISS": -4.1, "r²SCAN": -1.7, "r²SCAN+rVV10": -1.7, "RPBE": 0.2}, "spread_in_decades": 4.3, "rate_over_that_with_D_for_every_moving_H": 2.0}, "forward at 400 °C": {"log10_per_second": {"HSE06": 4.0, "HISS": 3.1, "r²SCAN": 4.5, "r²SCAN+rVV10": 4.5, "RPBE": 5.6}, "spread_in_decades": 2.5, "rate_over_that_with_D_for_every_moving_H": 1.3}, "reverse at 125 °C": {"log10_per_second": {"HSE06": -3.5, "HISS": -5.7, "r²SCAN": -2.9, "r²SCAN+rVV10": -2.8, "RPBE": -0.8}, "spread_in_decades": 4.9, "rate_over_that_with_D_for_every_moving_H": 1.2}, "reverse at 400 °C": {"log10_per_second": {"HSE06": 3.4, "HISS": 2.1, "r²SCAN": 3.8, "r²SCAN+rVV10": 3.9, "RPBE": 5.1}, "spread_in_decades": 3.0, "rate_over_that_with_D_for_every_moving_H": 1.1}}, "electrons_in_HSE06": {"gap of GaN, eV": 3.21, "start": {"iao_charges": {"H264": -0.18, "O265": -0.66, "H266": 0.37, "H267": 0.39, "Ga150": 0.71}}, "top": {"iao_charges": {"H264": -0.01, "O265": -0.8, "H266": 0.35, "H267": 0.1, "Ga150": 0.92}, "localised orbitals over the valence edge of GaN": [{"eV": -0.47, "spin": "both", "filling": 1.0, "largest_shares": {"O265": 0.17, "O164": 0.17, "O211": 0.05, "N12": 0.04}}]}, "end": {"iao_charges": {"H264": 0.04, "O265": -0.75, "H266": 0.38, "H267": 0.01, "Ga150": 0.94}}}, "ends_in_HSE06": {"start": [{"atom": "H264", "bonds_angstrom": {"Ga150": 1.57}}, {"atom": "O265", "bonds_angstrom": {"H267": 0.975, "H266": 0.983, "Hf172": 2.18}, "bond_angles_degrees": [108.5, 124.2, 126.9]}, {"atom": "H266", "bonds_angstrom": {"O265": 0.983}}, {"atom": "H267", "bonds_angstrom": {"O265": 0.975}}, {"atom": "Ga150", "bonds_angstrom": {"H264": 1.57, "N132": 1.942, "N134": 1.951, "N135": 1.954}, "bond_angles_degrees": [100.9, 101.8, 109.8, 110.5, 113.2, 120.2]}], "end": [{"atom": "H264", "bonds_angstrom": {"H267": 0.746}}, {"atom": "O265", "bonds_angstrom": {"H266": 0.965, "Ga150": 1.893, "Hf201": 2.328}, "bond_angles_degrees": [96.0, 104.7, 144.3]}, {"atom": "H266", "bonds_angstrom": {"O265": 0.965}}, {"atom": "H267", "bonds_angstrom": {"H264": 0.746, "Hf172": 2.424}, "bond_angles_degrees": [84.7]}, {"atom": "Ga150", "bonds_angstrom": {"O265": 1.893, "N135": 1.932, "N132": 1.941, "N134": 1.955}, "bond_angles_degrees": [98.5, 102.4, 108.7, 109.1, 114.3, 123.8]}]}, "near_atoms_in_HSE06_angstrom": {"start": {"H267": [0.58, -0.5, 1.59], "H264": [-0.9, -0.08, -0.52], "O265": [0.19, -1.24, 1.08], "H266": [-0.22, -0.88, 0.26], "Ga150": [-0.62, -0.36, -2.04], "O154": [2.72, -0.9, -0.22], "N135": [-0.07, 1.42, -2.64], "O159": [-1.58, 2.54, -0.1], "O175": [-0.89, 1.16, 2.67], "N134": [0.72, -1.67, -2.56], "O259": [-2.65, -0.52, 1.8], "O198": [1.78, 0.53, 2.53], "Hf201": [-2.55, 1.55, 1.45], "Hf194": [3.28, 0.66, 1.15], "O180": [0.25, -1.69, 3.44], "N132": [-2.38, -0.87, -2.68], "Ga144": [-1.45, 2.61, -2.03], "Hf172": [0.04, -3.29, 1.82], "O162": [-3.79, 0.38, -0.09], "Hf187": [-1.62, -0.72, 3.5], "O164": [-0.31, -3.54, -0.12], "O161": [-3.01, -2.62, -0.24], "O241": [2.02, -3.56, 1.45], "O200": [3.51, -1.25, 2.28], "Hf204": [3.61, -2.49, 0.69], "Hf174": [2.07, -0.96, 4.05], "Hf245": [-4.28, -1.5, 0.98], "Ga119": [0.74, -1.67, -4.55]}, "top, those over 0.1 Å from the start": {"H267": [0.0, 0.0, 0.0], "H264": [0.0, 0.72, -0.29], "O265": [-0.46, -1.59, 0.42], "H266": [-1.29, -1.21, 0.74], "Ga150": [-0.51, -0.42, -2.04], "O198": [1.85, 0.69, 2.59], "O180": [0.25, -1.55, 3.17], "N132": [-2.3, -0.87, -2.55], "Hf172": [-0.04, -3.27, 1.59], "O164": [-0.08, -4.05, -0.22], "O161": [-3.0, -2.74, -0.2], "O241": [1.99, -3.44, 1.45], "Hf174": [2.01, -0.92, 3.94]}, "end, those over 0.1 Å from the start": {"H267": [0.68, -1.34, 0.61], "H264": [0.6, -0.99, 1.26], "O265": [-1.11, 0.04, -0.2], "H266": [-1.44, -0.81, 0.13], "O159": [-1.59, 2.67, -0.17], "O198": [1.91, 0.61, 2.6], "Hf201": [-2.42, 1.37, 1.19], "O180": [0.23, -1.62, 3.21], "O164": [-0.25, -3.31, -0.11]}}, "other_routes_in_r²SCAN": ["Its top lies 0.02 eV over the given one's.", "Its top lies 0.03 eV over the given one's."], "run_times": ["r²SCAN relaxation in our DFT code (263 atoms): 176 s on 16 vCPUs (AMD EPYC).", "r²SCAN single point with a search for lower states in our DFT code, 4 runs (263 to 266 atoms): 182 to 655 s each on 32 vCPUs (AMD EPYC, Intel Xeon).", "sketches of the reaction's routes from a model of springs: 3 s on 2 vCPUs (Intel Xeon).", "searches for saddles and their ends with a learned potential, and not DFT (266 atoms): 84 s on one shared H100.", "r²SCAN single point in our DFT code, 4 runs (266 atoms): 78 to 137 s each on 16 vCPUs (AMD EPYC, Intel Xeon).", "r²SCAN relaxation of a reaction's end in our DFT code, 8 runs (266 atoms): 258 to 483 s each on 16 vCPUs (AMD EPYC, Intel Xeon).", "r²SCAN elastic band in our DFT code, 3 runs (266 atoms): 1,112 to 3,565 s each on 32 vCPUs (AMD EPYC, Intel Xeon).", "HSE06 relaxation in our DFT code (263 atoms): 33 s on one H200.", "HSE06 single point with a search for lower states in our DFT code (263 atoms): 1,140 s on 32 vCPUs (AMD EPYC).", "HSE06 relaxation of a reaction's end in our DFT code, 2 runs (266 atoms): 387 to 453 s each on 32 vCPUs (AMD EPYC).", "HSE06 elastic band in our DFT code (266 atoms): 247 s on one H100.", "HSE06 single point with a search for lower states in our DFT code, 3 runs (266 atoms): 60 to 61 s each on one H100.", "HISS single point with a search for lower states in our DFT code, 3 runs (266 atoms): 76 to 79 s each on one H100.", "HISS single point with a search for lower states in our DFT code (263 atoms): 1,463 s on 32 vCPUs (AMD EPYC).", "RPBE single point with a search for lower states in our DFT code, 3 runs (266 atoms): 81 to 210 s each on 32 vCPUs (AMD EPYC, Intel Xeon).", "RPBE single point with a search for lower states in our DFT code (263 atoms): 13 s on one H100.", "r²SCAN+rVV10 single point with a search for lower states in our DFT code, 3 runs (266 atoms): 123 to 302 s each on 32 vCPUs (AMD EPYC, Intel Xeon).", "r²SCAN+rVV10 single point with a search for lower states in our DFT code (263 atoms): 14 s on one H100.", "r²SCAN displacements of hydrogen in our DFT code, 3 runs (266 atoms): 569 to 837 s each on 16 vCPUs (AMD EPYC, Intel Xeon, Intel Xeon 6975P-C)."]}